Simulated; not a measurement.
{"formula": "BaSb2B2O7", "space_group": "R32", "property": "point defect", "of": {"defect": "interstitial H"}, "method": {"name": "r²SCAN supercell at one k-point, searched from several starting structures in PBEsol, corrected for its size, and set against HSE06's band edges", "program": "VASP 6.6.1, with our DFT code for the band edges and the permittivity, and pydefect 0.10.1 for the correction"}, "notes": ["Charges from +1 to −1 were calculated, in a supercell of 72 atoms whose images lie 10.2 Å apart. There, at one mean-value k-point, away from Γ, VASP relaxed twelve defect structures with PBEsol, and then, with r²SCAN, the best at each charge that the defect held. A relaxation stops, often at its first step in the second functional, once it is predicted to gain under 4 meV more in the first or 8 meV in the second, and that gain is counted. One that runs out of steps may have up to 50 meV left. The size correction (after Kumagai and Oba) uses a static permittivity of 12.1 to 14.1 by axis.", "Only its likeliest places were calculated, so a lower one may have been missed. Only the nearest neighbours are listed, so longer bonds may be left out. HSE06 often makes so wide a gap too narrow, by a few tenths of an eV or, in the widest, by over 2 eV, so levels may lie further from one edge or both than is given, and one just inside the true gap may be missed. The edges' error also passes into the formation energies of charged states, and of those with a shallow or localised carrier.", "The remaining notes are on the crystal's structure and ground state.", "The gap in r²SCAN is typically 20 to 30% too narrow, by our tests."], "caution": "Some of these results are doubtful; see the notes after them.", "values": {"host_band_gap_eV": 3.59, "stable_charges": null, "transition_levels": [{"charges": "+1/0", "above_valence_band_eV": null, "below_conduction_band_eV": null}, {"charges": "0/-1", "above_valence_band_eV": null, "below_conduction_band_eV": null}], "formation_energy_with_fermi_level_at_valence_band_top_eV": {"+1": -1.12, "0": null, "-1": 4.87}, "formation_energy_with_fermi_level_in_mid_gap_eV": null, "growth_for_these_energies": {"favours_the_defect": "most", "chemical_potentials_from_elements_at_0_K_eV": {"H": -0.71}, "in_equilibrium_with": ["H₂ gas at 1000 K and 1 bar"]}, "unpaired_electrons": {"+1": 0, "0": 1, "-1": 0}}, "structure": {"cell": {"a": 5.102, "c": 22.035}, "sites": [["Ba", "3a", 0, 0, 0], ["Sb", "6c", 0, 0, 0.209], ["B", "6c", 0, 0, 0.4337], ["O", "3b", 0, 0, 0.5], ["O", "18f", 0.0282, 0.5672, 0.0749]], "relaxed_in": "r²SCAN", "starting_structure": "a calculated one, made by putting other elements into a structure from the Materials Project or the Crystallography Open Database and relaxing it with the learned potential PET-OMat"}, "ground_state": {"method": "r²SCAN", "program": "our DFT code", "energy_above_hull_meV_per_atom": 8, "magnetic_order": "none"}, "notes_on_the_results": {"notes": ["Aligned by the mean electrostatic potential, HSE06's valence-band top lies 0.48 eV below r²SCAN's, and its conduction-band bottom 0.18 eV above r²SCAN's, whose gap is 2.93 eV with the supercell's settings. These values leave out spin–orbit coupling, which hardly changes the ground state's gap. Unless it is said below, a deep level stays put while those edges move, so its depth changes by that edge's shift.", "The charges' crossing (+1/−1) lies 3.00 eV above the valence-band top.", "At a charge of +1, it has 1 O at 0.99 Å. At a charge of −1, it has 1 O at 0.98 Å. At a charge of 0 the defect has the localised electron. It is shared by two Sb, which close from 3.40 to 3.08 Å and hold 33% and 16% of its orbital. Another bond of 2.09 Å, between one O and one Sb, lengthens by 0.30 Å.", "The following capture's numbers are only for information, and aren't settled, since the energy of one of its two charges isn't. At a charge of 0 the defect can capture a hole from the valence-band top, which frees 2.60 eV. The atoms then move, by 4.4 amu^½ Å in mass-weighted distance, and give 0.91 eV to phonons, so the emission peaks at 1.69 eV. Of that relaxation, 0.27 eV is the correction for the cell's size, mostly for the ions' polarisation beyond it. The motion and its forces are only those within the cell. By the forces that set off that motion, the phonons' mean energy is 51 meV, and so the Huang–Rhys factor is 18. That makes the band 0.51 eV wide at half its height in the cold, and 0.58 eV at 300 K. The two states' parabolas cross 0.78 eV up, which is the classical barrier to capture without light. Any error in HSE06's gap passes into these energies.", "At a charge of 0 the electron is loosely trapped. In our tests such ones came out up to 1.1 eV deeper than in HSE06, so that charge's energy and levels aren't settled. That charge may be the lowest in mid-gap, so the energy there isn't settled. H is bonded at −1 as it is at +1, so it isn't a hydride there, and the two electrons are on the host.", "These numbers aren't settled, and are only for information. The charges that came out stable are +1, 0 and −1. With the Fermi level at the valence-band top, the formation energy came out at 1.48 eV at a charge of 0. A localised carrier's energy is from an orbital of the distorted cell without it, and moves with its band edge from r²SCAN to HSE06. Counted from the valence-band top, the runs put the level (+1/0) at 2.60 eV and the level (0/−1) at 3.40 eV. In mid-gap the formation energy came out at 0.67 eV.", "H₂ is taken as no richer than at 1000 K and 1 bar, and all else is at 0 K. Steam and hydrogen's other gaseous compounds are counted only as solids at 0 K, so in a crystal that hydrogen reduces easily the true formation energy is higher. With the Fermi level less than 1.12 eV above the valence-band top its energy is below zero, so it would form until it had pushed the Fermi level back."], "on_the_method": {"known_error": "This sort of defect wasn't checked systematically, but donors' levels deeper than 0.1 eV were 0.4 eV from measured ones on average, and anion vacancies' 0.6 eV; formation energies were 0.5 eV off for Schottky and Frenkel pairs, nearly all in halides, and a like calculation of neutral oxygen vacancies was 0.8 eV off."}}, "run_times": {"this_property": ["Our DFT code, r²SCAN single point (12 atoms, 64 k-points): 6 s on 4 vCPUs (AMD EPYC).", "Our DFT code, HSE06 single point with band energies (12 atoms, 64 k-points, bands at 4 k-points): 79 s on 16 vCPUs (Intel Xeon).", "Our DFT code, r²SCAN single point with band energies (12 atoms, 108 k-points, bands at 4 k-points): 10 s on 4 vCPUs (Intel Xeon).", "Our DFT code, r²SCAN DFPT Γ-point phonons, permittivity and Born charges with their ground state (12 atoms, 64 k-points, further k-points of its own for the field's response): 96 s on 4 vCPUs (Intel Xeon Platinum 8175M).", "Our DFT code, r²SCAN DFPT Γ-point phonons with their ground state (12 atoms, 196 k-points): 26 s on 16 vCPUs (Intel Xeon).", "pydefect, finite-size charge corrections, 16 runs: 2 to 3 s each on 4 vCPUs, summing to 35 s.", "Its runs, timed or not, include those on the perfect crystal, and any on an element, but not those behind its hull of competing phases."]}}